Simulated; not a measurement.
{"film": "amorphous InGaZnO₄ (cooled at 270 K/ps)", "defect": "an oxygen vacancy", "method": "Plane-wave PAW DFT in VASP 6.6.1, with the potentials In_d, Ga_d_GW, Zn, O and H, at 450 eV, in a periodic amorphous cell of about 72 metal atoms, made self-consistent at the one k-point (¼, ¼, ¼). Each run begins with a rough one in PBEsol, which in a charged cell gives a BRMIX warning, as it starts from neutral atoms. Every run is a single point at a structure that r²SCAN relaxed in our DFT code, in a cell that a learned potential had quenched. A defect's structure is a minimum from a search about one site. It needn't be the lowest there, nor its charge the stable one. The cell has one defect for about 100 O, and a uniform background cancels any charge. Its O are matched to the perfect film's by the least movement, which also names any vacant site, and a distance from the defect is from the nearest of that site and its H. r²SCAN and LAK are meta-GGAs, and HSE06 is a screened hybrid. A hyperfine coupling, as ESR or ENDOR sees it, is between the cell's one unpaired electron and a nucleus, with the atoms at rest, scalar relativity and no spin–orbit coupling. It has an isotropic (Fermi contact) part and a dipolar one, and its principal values include both. The core's polarisation is included for O, and left out for the metals. The nuclear g-factors are 5.586 for ¹H, −0.758 for ¹⁷O, 1.231 for ¹¹⁵In, 1.344 for ⁶⁹Ga and 0.350 for ⁶⁷Zn, from PySCF's table. An atom's spin is that within its own sphere, so the atoms' spins add up to less than one, and H's small sphere holds only about 37% of a neutral H atom's. The spread is the share of the atoms over which the spin lies, by the participation ratio of their spins' sizes. The pattern's standard deviation is that in field of all the ESR lines together, resolved splittings included, from the couplings of all the cell's In, Ga and H, taken as those isotopes, over all directions, at a g of 2 and in a much greater field. It isn't one line's width, and where one nucleus gives most of it, ESR may see separate lines. In, Ga and Zn count as bonded to O within 2.65, 2.35 and 2.5 Å, and to H within 2.45, 2.2 and 2.25, and H to O within 1.3.", "film's_making": "The film is modelled by 8 cubic, periodic and stoichiometric cells of 168 atoms, with no surface and no hydrogen of their own. A learned potential cooled each from a melt, at 270 K/ps from 1,900 to 700 K, at no pressure. r²SCAN relaxed the cells to zero pressure, though a cube keeps a shear stress of about 1 GPa, and aged them: it put a vacancy (neutral, and +2) or a proton at each O, or a hydride beside each metal atom, relaxed, undid that and relaxed again, and kept any form that was over 0.04 eV lower with no O–O or metal–metal bond. A wider search can still find lower ones. A sputtered or ALD film isn't made so, and its structure may differ.", "known_errors": "Such a form is almost never the stable one, and many sites have none. Of about 2,100, 99% lay over the mean of the two neighbouring charges in HSE06, and a neutral H atom by 1.7 to 3.2 eV. In eight small radicals in r²SCAN, each element's largest principal values were on average within 3% of those of PySCF with all electrons. In another, whose spin lies in a p orbital of O, r²SCAN's isotropic part there was 50% too large, and HSE06's 4%. At a Zn with spin in its d shell, the core's term that is left out can exceed the isotropic coupling. In six defects' cells in r²SCAN, four k-points moved the largest isotropic coupling by at most 3%, though in three the gap closed, so a larger cell, which wasn't tried, might not hold the electron so. LAK's and HSE06's values are at r²SCAN's structure, and would differ at their own. No second code has repeated a film.", "lab_check": "Against the largest principal values at ten nuclei, of interstitial Zn in ZnSe, H in CaF₂, muonium in MgO and the radicals ZnH, GaO and InO, HSE06's median miss was 5%, with eight within 30%, which passes our bars of 15% and three quarters. r²SCAN's was 5%, and LAK's 6%. But the only Ga and In among them, in GaO and InO, were 46 and 68% too small in HSE06, 30 and 44% in r²SCAN, and 10 and 12% in LAK. We found no measured coupling of a vacancy, or in a film.", "series": "Hyperfine couplings: oxygen vacancies in amorphous InGaZnO₄ (cooled at 270 K/ps)", "cell": {"name": "cell 1, site 118, from a later search", "atoms_with_no_defect": "In24 Ga24 Zn24 O96", "side_Å": 13.06, "film's_density_g/cm³": 5.75}, "charge": "+1", "metals_about_the_vacant_site_in_the_perfect_film": "In2GaZn", "atoms_within_4_Å_of_the_defect_or_described_below,_by_their_numbers_in_this_cell,_xyz_in_Å": "the vacant site: 0.00 0.00 0.00; Ga 39: -0.66 0.54 -1.67; Zn 55: 2.00 0.07 0.21; O 109: 1.28 0.36 -1.63; In 17: -0.69 1.02 1.81; In 9: -0.27 -2.20 0.57; O 131: -2.28 0.56 -0.82; O 129: -1.31 -1.02 2.02; O 83: 1.88 -1.69 0.93; O 121: -0.83 2.66 0.44; O 144: 0.64 -2.57 -1.38; O 85: -0.97 -0.86 -2.88; O 110: 1.20 1.06 2.74; O 125: -2.11 -2.67 -0.41; O 134: 2.98 1.67 0.57; O 159: -0.75 1.81 -3.02; Ga 37: 2.05 1.93 -2.43; In 10: 1.05 -1.57 -3.22; In 13: -2.94 2.38 0.10; Zn 71: 2.47 -2.86 -0.68; In 20: -1.01 4.87 0.57", "about_this_form": ["In r²SCAN this form's highest filled level lies over the conduction edge or within 0.6 eV of it, so in a larger cell the band may take its electrons."], "electrons": "one more than O²⁻, OH⁻, H⁻ and H₂ need", "spin's_spread": {"r²SCAN": 0.178, "LAK": 0.157, "HSE06": 0.124}, "atom_with_the_most_spin_in_its_sphere": {"r²SCAN": "In 17", "LAK": "In 17", "HSE06": "In 17"}, "nuclei,_which_are_any_H_and_the_atoms_with_the_most_spin_or_contact_density": [{"nucleus": "¹¹⁵In of atom 17", "neighbours": "O at 2.10, 2.12, 2.14 and 2.14 Å; nearest metal In at 3.13 Å", "from_the_defect_Å": 2.18, "in_the_perfect_film": "O at 2.10, 2.13, 2.14, 2.15 and 2.17 Å; nearest metal In at 3.19 Å", "moved_from_there_Å": 0.05, "spin_in_s,_p_and_d": {"r²SCAN": "0.047 0.018 0.004", "LAK": "0.048 0.020 0.004", "HSE06": "0.058 0.021 0.005"}, "isotropic_coupling_MHz": {"r²SCAN": 1457, "LAK": 1373, "HSE06": 1659}, "principal_values_MHz": {"r²SCAN": [1434, 1435, 1501], "LAK": [1345, 1348, 1426], "HSE06": [1631, 1634, 1713]}}, {"nucleus": "¹¹⁵In of atom 9", "neighbours": "O at 2.14, 2.14, 2.16, 2.18 and 2.24 Å; nearest metal Zn at 3.08 Å", "from_the_defect_Å": 2.29, "in_the_perfect_film": "O at 2.16, 2.18, 2.21, 2.22, 2.23 and 2.23 Å; nearest metal Zn at 3.09 Å", "moved_from_there_Å": 0.08, "spin_in_s,_p_and_d": {"r²SCAN": "0.028 0.008 0.003", "LAK": "0.026 0.007 0.003", "HSE06": "0.034 0.009 0.003"}, "isotropic_coupling_MHz": {"r²SCAN": 863, "LAK": 744, "HSE06": 973}, "principal_values_MHz": {"r²SCAN": [852, 853, 884], "LAK": [731, 733, 769], "HSE06": [960, 961, 1000]}}, {"nucleus": "¹⁷O of atom 129", "neighbours_(and_how_many_O_each_metal_has)": "Ga at 1.86 Å (4 O), In at 2.14 Å (4 O), In at 2.14 Å (5 O)", "from_the_defect_Å": 2.61, "in_the_perfect_film": "Ga at 1.82 Å (4 O), In at 2.15 Å (5 O), In at 2.18 Å (6 O)", "moved_from_there_Å": 0.1, "spin_in_s,_p_and_d": {"r²SCAN": "0.013 0.019 0.000", "LAK": "0.013 0.025 0.000", "HSE06": "0.016 0.019 0.000"}, "isotropic_coupling_MHz": {"r²SCAN": -124, "LAK": -123, "HSE06": -146}, "principal_values_MHz": {"r²SCAN": [-119, -120, -132], "LAK": [-118, -119, -132], "HSE06": [-139, -142, -156]}}, {"nucleus": "¹⁷O of atom 83", "neighbours_(and_how_many_O_each_metal_has)": "Zn at 1.91 Å (3 O), Zn at 1.93 Å (4 O), Zn at 2.07 Å (4 O), In at 2.24 Å (5 O)", "from_the_defect_Å": 2.7, "in_the_perfect_film": "Zn at 1.89 Å (4 O), Zn at 2.00 Å (4 O), Zn at 2.02 Å (4 O), In at 2.23 Å (6 O)", "moved_from_there_Å": 0.09, "spin_in_s,_p_and_d": {"r²SCAN": "0.007 0.023 0.000", "LAK": "0.007 0.026 0.000", "HSE06": "0.008 0.023 0.000"}, "isotropic_coupling_MHz": {"r²SCAN": -67.9, "LAK": -68.0, "HSE06": -75.9}, "principal_values_MHz": {"r²SCAN": [-63.1, -63.6, -77.1], "LAK": [-63.2, -63.3, -77.4], "HSE06": [-70.4, -71.0, -86.2]}}, {"nucleus": "¹¹⁵In of atom 20", "neighbours": "O at 2.10, 2.16, 2.22, 2.23, 2.24 and 2.27 Å; nearest metal Zn at 3.10 Å", "from_the_defect_Å": 5.0, "in_the_perfect_film": "O at 2.10, 2.16, 2.18, 2.23, 2.23 and 2.30 Å; nearest metal Zn at 3.12 Å", "moved_from_there_Å": 0.07, "spin_in_s,_p_and_d": {"r²SCAN": "0.008 0.003 0.001", "LAK": "0.007 0.003 0.001", "HSE06": "0.009 0.003 0.001"}, "isotropic_coupling_MHz": {"r²SCAN": 256, "LAK": 208, "HSE06": 248}, "principal_values_MHz": {"r²SCAN": [253, 254, 262], "LAK": [205, 205, 215], "HSE06": [244, 245, 255]}}, {"nucleus": "¹¹⁵In of atom 10", "neighbours": "O at 2.13, 2.14, 2.15, 2.17, 2.23 and 2.51 Å; nearest metal Zn at 2.99 Å", "from_the_defect_Å": 3.74, "in_the_perfect_film": "O at 2.13, 2.15, 2.15, 2.16, 2.23 and 2.34 Å; nearest metal Zn at 3.02 Å", "moved_from_there_Å": 0.13, "spin_in_s,_p_and_d": {"r²SCAN": "0.007 0.002 0.000", "LAK": "0.006 0.001 0.000", "HSE06": "0.007 0.001 0.000"}, "isotropic_coupling_MHz": {"r²SCAN": 206, "LAK": 164, "HSE06": 185}, "principal_values_MHz": {"r²SCAN": [204, 204, 209], "LAK": [162, 163, 168], "HSE06": [183, 183, 189]}}], "ESR_pattern's_standard_deviation_mT": {"whole": {"r²SCAN": 179.5, "LAK": 164.3, "HSE06": 201.5}, "without_the_nucleus_that_adds_most": {"r²SCAN": 99.3, "LAK": 84.4, "HSE06": 107.6}}, "run_times": ["r²SCAN single point with spin, and hyperfine couplings, in VASP (167 atoms): 1,885 s on 16 vCPUs (Intel Xeon).", "LAK single point with spin, and hyperfine couplings, in VASP (167 atoms): 1,737 s on 16 vCPUs (Intel Xeon).", "HSE06 single point with spin, and hyperfine couplings, in VASP (167 atoms): 4,756 s on 32 vCPUs (AMD EPYC)."]}